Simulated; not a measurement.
{"title": "A matched pair for the selective deposition of HfO₂: Hf(NMe₂)₄, with nPrCOOH as the inhibitor, on W(110) and on HfO₂", "precursor": "Hf(NMe₂)₄ [tetrakis(dimethylamido)hafnium]", "inhibitor": "nPrCOOH [butanoic acid]", "co-reactant": "H₂O [water]", "series": ["Selective deposition: Hf(NMe₂)₄ [tetrakis(dimethylamido)hafnium], after each inhibitor, on two surfaces. The first is bare W(110), and the second is amorphous HfO₂ with 6.7 OH per nm²"], "method": "Plane-wave PAW DFT, on periodic slabs. Learned potentials quenched any glass and proposed the poses and paths, and r²SCAN+rVV10 refined the lowest, so it gives the structures, bond lengths and charges. The other functionals' energies are single points on those structures, with hybrids only where the slab has a gap. A lower pose or path may exist, and only a few sorts of first reaction were searched. On a layer those were up to three sorts at what is left of the surface, and one attack on the inhibitor.", "known_errors": "Such calculations failed our test of whether they predict a measured selectivity. A kinetic rule, which we fixed beforehand, turned their energies into a call of growth on one surface, on the other, or with no selectivity. It was right for 22 of 50 published cases (44%), where always saying “no selectivity” is right for 25. Of the 25 selective cases it got 6 and had 3 backwards, and it called 9 of the other 25 selective. Where all the functionals agreed it was right for 19 of 38. On 24 further cases it got 11, as does that same guess. This tests the slabs, the energies and that rule together, and says nothing of any one energy's accuracy. The simpler comparisons of rates that are given here weren't tested themselves, and neither they nor the methods' agreement should be read as a forecast of whether or where a film grows. Each surface is one small, ideal patch, which is taken to stay as it is. A rate is that of the most reactive site that was found, however scarce, so a face with few such sites can seem as reactive as one with many. Steps, grain boundaries, dirt, later reactions, the precursor's decomposition in the gas and the growth of nuclei are left out, so a ratio of first steps' rates isn't a film's selectivity. This method's transition states missed our check against measurements: r²SCAN+rVV10 put 18 of 19, mostly of small molecules on silicon and metals, lower against the gas than experiments do, and was off by 0.38 eV on average (76% of their mean size, or 3.7 decades in a rate at 250 °C), and rev-vdW-DF2 by 0.30 eV (59%). A second check judged r²SCAN+rVV10's mean errors by pass marks that we fixed beforehand. Its measurements are mostly of small molecules, and its desorptions mostly of weakly bound ones, near 200 K. The 55 free-energy barriers to desorption from metals were 22% off, mostly too high, which passes, but is no better than guessing one value for all (rev-vdW-DF2 was 30% off, mostly too low, and misses). Without Au and Ag r²SCAN+rVV10's error is 32%, which would miss. The 31 on bare oxides and graphite were 18% off, which passes (rev-vdW-DF2 was 29% off, and misses). The 20 prefactors of desorption were 1.5 decades off, mostly too high, which only just passes, but is no better than guessing one value for all. The 16 free-energy barriers to a first reaction on metals were 26% off, mostly too low, which misses (rev-vdW-DF2 was 26% off, mostly too low, and misses). The 14 free-energy barriers to a layer's decomposition on metals were 51% off, mostly too high, which misses, and is no better than guessing one value for all (rev-vdW-DF2 was 50% off, and misses). The worst was four times too high, in a perfect layer that left its fragments no free site, and 3 more layers gave no value. The 10 chances that a precursor reacts at a collision were 4.2 decades off, too high in 8, which misses, and is no better than guessing one value for all (rev-vdW-DF2 was 4.0 decades off, too high in 8, and misses). About half of those references are our estimates from the dose that saturates a face, whereas the calculation is for its best site. The 12 chances that H₂ or CH₄ reacts at a collision with a metal were 1.6 decades off, too high in 12, which passes (rev-vdW-DF2 was 1.0 decades off, too high in 10, and passes). The 43 full layers' densities were 27% off, which misses. On metals the outcome was right for 42 of 43 molecules that react on heating, and 18 of 27 that leave whole, which misses. Another 5 of its slowest cases hadn't ended. No rate was checked for a precursor of Mo, Ru or Hf, on a native oxide, or for any precursor on a layer.", "definitions": "Energies are electronic ones, in eV, with no zero-point term. A binding energy, a top and a reaction energy count from the surface and the molecule apart, and are negative where they lie lower. A reaction's top is its highest saddle, or what stands in for one, and its products may lie higher still. Its barrier is that top above the whole molecule's bound state, as it's given. No barrier was searched between that state and the gas or a path's start, so the desorption barrier is taken as the binding's size. A reaction's values are those of the site where its path was followed, and its product may lie lower at another. A table of the fastest reaction's rates takes each method's own fastest at each temperature. But on a layer each reaction's way in from the gas was followed too, and gives the top where it's the harder step. A layer's loss counts from the intact layer, with any co-reactant apart. It's that of one of the better-held molecules, so a weaker one may go sooner, and the last ones later. A method that has no value for it is given r²SCAN+rVV10's in the fates. Those and the uptakes are a freshly dosed layer's, before any co-reactant. A star marks what is bound to the surface, and ·H a molecule or ligand that has taken up a hydrogen.", "rates": {"about": "Rates are by transition-state theory, from each named method's energies on r²SCAN+rVV10's structures, with a value for each temperature. The spread is the range of the methods' logarithms. rev-vdW-DF2 and optB88-vdW are close kin, so their agreement shows little. Gases are ideal, with their translation, rigid rotation, symmetry number and spin. Calculated vibrations are r²SCAN+rVV10's harmonic ones, of the whole molecule and of the surface's light atoms that it engages. A small imaginary one counts as real, and any under 50 cm⁻¹ is raised to that. Estimated vibrations come from a rule of ours, which turns a gas's rigid motions into soft vibrations and is fitted to calculated ones, so their prefactors are only typical ones. On 919 calculated states, most of them outside that fit, it misses the free energy's thermal part by 12% on average (about 13-fold in a rate at 280 °C), and by far more with bulky ligands, so it's shifted to match a like calculated state where there is one. For a bulky precursor that is bonded or reacting on an insulator's layer, that shift instead comes from fits of ours to how tightly its structure is held, made on about 4,000 calculated states. With each face left out in turn, they miss those states' thermal part by 5% on average (about threefold in a rate at 250 °C). They're less sure in the most crowded states, and at a top that is no saddle. On a conductor's layer the same fits are used, and are less sure, since they were made on insulators. They're corrected there by half of their mean miss on the clean face, for that precursor or else for others. Every site is taken to cover 0.2 nm², to match the calculated one, to ignore its neighbours and to trap each molecule that strikes it while it's empty. Desorption follows from that by detailed balance. “At once” marks a constant over kT/h, about 10¹³ s⁻¹, where this theory fails and no spread is given. A reaction's rate is how fast an unreacted site is converted for good, if that were its only reaction. A product can fall back until its by-product leaves, or until a further step uses it up, which is assumed to take a second. Only the time that a site spends unreacted is counted, so a rate can exceed that step's. A reaction with no barrier, whose product lies below the bound molecule, is taken straight from the gas, with no wait as that molecule, so its rate is an upper limit. A layer's group that leaves as a molecule counts as lost only once it's in the gas. An H atom that splits off an arriving molecule on a metal is assumed not to return. The rate includes the wait for a molecule, so it can't exceed the collisions, and methods that all reach that limit may still differ on the barrier. Tunnelling, other conformers and a weakly bound molecule's free gliding are left out, so the spread isn't the whole error. These are single steps on an ideal face, and not rates of growth.", "celsius": [150, 250, 350], "pressures_Pa": {"precursor": 10, "inhibitor": 100, "co-reactant": 100}}, "surfaces": {"W(110)": {"is": "bare W(110)", "work_function_eV": {"r²SCAN+rVV10": 4.99}}, "HfO₂": {"is": "amorphous HfO₂ with 6.7 OH per nm²", "note": "This is one patch of 1.2 nm² of one glass, whose sites differ from each other and from other patches'.", "slab's_band_edges_from_the_vacuum_eV": {"r²SCAN+rVV10": {"highest_filled": -5.69, "lowest_empty": -1.4}, "HSE06-D3(BJ)": {"highest_filled": -6.39, "lowest_empty": -1.07}}}}, "precursor_on_the_clean_surfaces": {"W(110)": {"cell": "1.13 nm², 64 atoms before the gas, 3×3 k-points and 510 eV", "whole_molecule": {"held_by": "3 bonds between its Hf and the face's W and 3 bonds between its N and the face's W", "shortest_distances_Å": {"its Hf to the face's W": 2.97, "its N to the face's W": 2.3}, "its_most_stretched_bond": "Hf–N, by 7%", "bader_charge_of_the_bound_molecule_e": -0.37, "binding_energy_eV": {"r²SCAN+rVV10": -4.02, "rev-vdW-DF2": -3.41, "optB88-vdW": -3.36, "spread": "0.66 eV (16%)"}, "vibrations": "calculated", "desorption": {"log10_rate_constant_per_second": {"r²SCAN+rVV10": [-23.7, -14.6, -8.5], "rev-vdW-DF2": [-16.6, -8.8, -3.6], "optB88-vdW": [-15.9, -8.3, -3.2], "spread": [7.8, 6.3, 5.3]}}}, "fastest_reaction_by_r²SCAN+rVV10_at_250_C": {"equation": "Hf(NMe₂)₄ → C₈H₂₃HfN₄* + H*, by C–H scission", "sort": "scission of one of its C–H bonds", "lengths_at_its_top_Å": {"C–H, parting": 1.48}, "bader_charge_of_the_gas's_atoms_at_its_end_e": -1.24, "reaction_energy_eV": {"r²SCAN+rVV10": -4.89, "rev-vdW-DF2": -4.13, "optB88-vdW": -3.96, "spread": "0.93 eV (19%)"}, "vibrations": "calculated"}, "other_reactions": [{"equation": "Hf(NMe₂)₄ → Hf(NMe₂)₃* + NMe₂*", "doubts": ["Some of these results are doubtful; see the notes after them."], "r²SCAN+rVV10": {"reaction_energy_eV": -4.24}, "notes_on_the_results": {"doubts": ["At 250 °C its product mostly falls back.", "One of its bonds parts where no saddle was located, so its saddle is that of another stage."]}}]}, "HfO₂": {"cell": "1.19 nm², 105 atoms before the gas, 1×1 k-points and 540 eV", "doubts": ["Some of these results are doubtful; see the notes after them."], "whole_molecule": {"held_by": "1 bond between its Hf and the face's O, 1 bond between its N and the face's Hf and 1 hydrogen bond between its N and the face's H", "shortest_distances_Å": {"its Hf to the face's O": 2.13, "its N to the face's Hf": 2.33, "its N to the face's H": 1.88}, "its_most_stretched_bond": "Hf–N, by 11%", "bader_charge_of_the_bound_molecule_e": 0.07, "binding_energy_eV": {"r²SCAN+rVV10": -2.19, "rev-vdW-DF2": -1.83, "optB88-vdW": -2.14, "HSE06-D3(BJ)": -2.18, "ωB97M-V": -2.24, "spread": "0.41 eV (19%)"}, "vibrations": "calculated", "desorption": {"log10_rate_constant_per_second": {"r²SCAN+rVV10": [-2.5, 2.2, 5.5], "rev-vdW-DF2": [1.7, 5.7, 8.3], "optB88-vdW": [-1.9, 2.7, 5.9], "HSE06-D3(BJ)": [-2.4, 2.3, 5.5], "ωB97M-V": [-3.2, 1.7, 5.0], "spread": [4.9, 4.0, 3.3]}}}, "fastest_reaction_by_r²SCAN+rVV10_at_250_C": {"equation": "O–H* + Hf(NMe₂)₄ → O–Hf(NMe₂)₃* + HNMe₂", "doubts": ["Some of these results are doubtful; see the notes after them."], "sort": "exchange of its NMe₂ with the face's O–H", "lengths_at_its_top_Å": {"O–H, parting": 1.1, "H–N, forming": 1.5, "Hf–O, forming": 2.56}, "desorption_barrier_of_the_by_product_eV": {"r²SCAN+rVV10": 1.08, "rev-vdW-DF2": 0.94, "optB88-vdW": 1.08, "HSE06-D3(BJ)": 0.92, "ωB97M-V": 1.17, "spread": "0.25 eV (23%)"}, "vibrations": "calculated and estimated", "notes_on_the_results": {"doubts": ["Another proposed path, which might be lower, came to nothing in DFT."]}}, "other_reactions": [{"equation": "Hf(NMe₂)₄ → HfC₈H₂₄N₄(H)*, with what it took from the face in brackets", "no_result": "DFT followed it, but its top, its product or its rate was unsound, so its values are left out. As calculated it wasn't clearly faster than those that are given, though it might be."}, {"equation": "Hf(NMe₂)₄ → Hf(NMe₂)₃* + NMe₂*", "no_result": "DFT followed it, but its top, its product or its rate was unsound, so its values are left out. As calculated it wasn't clearly faster than those that are given, though it might be."}], "notes_on_the_results": {"doubts": ["The face has rearranged under the bound molecule, in that 1 of its Hf–O bonds parted. The binding includes that, and no barrier to it was searched for."]}}}, "inhibitor_on_the_clean_surfaces": {"W(110)": {"cell": "1.13 nm², 64 atoms before the gas, 3×3 k-points and 540 eV", "doubts": ["Some of these results are doubtful; see the notes after them."], "whole_molecule": {"held_by": "1 bond between its C and the face's W and 3 bonds between its O and the face's W", "shortest_distances_Å": {"its C to the face's W": 2.2, "its O to the face's W": 2.1}, "its_most_stretched_bond": "C–O, by 21%", "bader_charge_of_the_bound_molecule_e": -1.08, "binding_energy_eV": {"r²SCAN+rVV10": -2.26, "rev-vdW-DF2": -1.94, "optB88-vdW": -1.97, "spread": "0.32 eV (14%)"}, "vibrations": "calculated", "desorption": {"log10_prefactor_per_second_at_250_C": 18.9, "log10_rate_constant_per_second": {"r²SCAN+rVV10": [-7.8, -2.7, 0.8], "rev-vdW-DF2": [-3.9, 0.5, 3.4], "optB88-vdW": [-4.4, 0.1, 3.1], "spread": [3.9, 3.2, 2.6]}}}, "fastest_reaction_by_r²SCAN+rVV10_at_250_C": {"equation": "nPrCOOH → C₄H₇O* + O* + H*, in which further bonds part too", "doubts": ["Some of these results are doubtful; see the notes after them."], "sort": "scission of its O–H bond", "lengths_at_its_top_Å": {"O–H, parting": 1.23}, "bader_charge_of_the_gas's_atoms_at_its_end_e": -2.91, "reaction_energy_eV": {"r²SCAN+rVV10": -5.19, "rev-vdW-DF2": -4.59, "optB88-vdW": -4.55, "spread": "0.64 eV (12%)"}, "vibrations": "calculated and estimated", "log10_prefactor_per_second_at_250_C": 13.3, "notes_on_the_results": {"doubts": ["Bonds other than its own changed too, and the energies include that.", "Its reaction energy is that of a lower form of the product, to which no way was calculated."]}}, "other_reactions": [{"equation": "nPrCOOH → C₄H₇O₂* + H*, by C–H scission", "doubts": ["Some of these results are doubtful; see the notes after them."], "r²SCAN+rVV10": {"reaction_energy_eV": -2.42}, "notes_on_the_results": {"doubts": ["Its reaction energy is that of a lower form of the product, to which no way was calculated."]}}], "notes_on_the_results": {"doubts": ["The bound molecule has a bond far longer than in the gas (C–O, by 21%), so it's only loosely called whole."]}}, "HfO₂": {"cell": "1.19 nm², 105 atoms before the gas, 1×1 k-points and 540 eV", "whole_molecule": {"held_by": "1 bond between its O and the face's Hf and 1 hydrogen bond between its H and the face's O", "shortest_distances_Å": {"its O to the face's Hf": 2.34, "its H to the face's O": 1.56}, "its_most_stretched_bond": "O–H, by 6%", "bader_charge_of_the_bound_molecule_e": -0.04, "binding_energy_eV": {"r²SCAN+rVV10": -1.59, "rev-vdW-DF2": -1.33, "optB88-vdW": -1.56, "HSE06-D3(BJ)": -1.6, "ωB97M-V": -1.61, "spread": "0.28 eV (18%)"}, "vibrations": "calculated", "desorption": {"log10_prefactor_per_second_at_250_C": 18.4, "log10_rate_constant_per_second": {"r²SCAN+rVV10": [0.3, 3.8, 6.1], "rev-vdW-DF2": [3.4, 6.3, 8.2], "optB88-vdW": [0.7, 4.1, 6.4], "HSE06-D3(BJ)": [0.3, 3.7, 6.1], "ωB97M-V": [0.0, 3.6, 6.0], "spread": [3.4, 2.7, 2.2]}}}, "fastest_reaction_by_r²SCAN+rVV10_at_250_C": {"equation": "OH* + nPrCOOH → C₄H₇O₂* + H₂O (one of its paths)", "sort": "condensation of its O–H with the face's O–H group", "lengths_at_its_top_Å": {"O–H, parting": 1.16, "H–O, forming": 1.25, "Hf–O, forming": 2.23}, "reaction_energy_with_the_by_product_in_the_gas_eV": {"r²SCAN+rVV10": -0.79, "rev-vdW-DF2": -0.65, "optB88-vdW": -0.81, "HSE06-D3(BJ)": -0.81, "ωB97M-V": -0.81, "spread": "0.16 eV (20%)"}, "desorption_barrier_of_the_by_product_eV": {"r²SCAN+rVV10": 0.65, "rev-vdW-DF2": 0.52, "optB88-vdW": 0.56, "HSE06-D3(BJ)": 0.63, "ωB97M-V": 0.56, "spread": "0.13 eV (20%)"}, "vibrations": "calculated and estimated", "log10_prefactor_per_second_at_250_C": 13.0}, "other_reactions": [{"equation": "nPrCOOH → C₄H₇O₂* + H*, by O–H scission", "r²SCAN+rVV10": {"reaction_energy_eV": -1.73}, "notes_on_the_results": {"doubts": ["No barrier was found.", "At 250 °C its product mostly falls back."]}}, {"equation": "OH* + nPrCOOH → C₄H₇O₂* + H₂O (one of its paths)", "r²SCAN+rVV10": {"reaction_energy_with_the_by_product_in_the_gas_eV": -0.45}, "notes_on_the_results": {"doubts": ["No barrier was found."]}}]}}, "inhibitor_layers": {"W(110)": {"form": "a layer of C₄H₇O and O from nPrCOOH, held by C–W and O–W bonds (nPrCOOH → C₄H₇O* + O* + ½ H₂)", "doubts": ["Some of these results are doubtful; see the notes after them."], "molecules_in_the_cell": 6, "molecules_per_nm2": 4.0, "height_Å": 5.9, "bonds_to_the_face_of_its_largest_fragment": {"C–W": {"for_each_molecule": 3.0, "mean_Å": 2.29}, "O–W": {"for_each_molecule": 2.3, "mean_Å": 2.17}}, "share_of_the_face_hidden_from_above": 0.94, "widest_opening_from_above_Å": 1.8, "widest_opening_with_one_missing_Å": 3.6, "energy_of_adding_the_first_eV": {"r²SCAN+rVV10": -4.24, "rev-vdW-DF2": -3.8, "optB88-vdW": -3.81, "spread": "0.44 eV (10%)"}, "loss_by_heat": {"equation": "C₄H₇O* → C₃H₇* + CO*", "doubts": ["An acid's layer on a metal may also decompose by C–O or C–H scission, which wasn't searched, and so may go far sooner than this.", "Some of these results are doubtful; see the notes after them."], "reaction_energy_eV": {"r²SCAN+rVV10": 1.71, "rev-vdW-DF2": 1.65, "optB88-vdW": 1.65, "spread": "0.06 eV (4%)"}, "vibrations": "calculated and estimated", "log10_rate_of_crossing_its_top_per_molecule_per_second": {"r²SCAN+rVV10": [-8.3, -4.2, -1.5], "rev-vdW-DF2": [-7.4, -3.5, -0.8], "optB88-vdW": [-7.5, -3.6, -0.9], "spread": [0.9, 0.7, 0.7]}, "notes_on_the_results": {"doubts": ["By r²SCAN+rVV10 at 250 °C its product mostly falls back, so its rate of crossing is an upper limit on its decomposing by this path.", "In C₄H₇O* → C₃H₇* + CO* nothing was followed to the gas. Its products lie where the path ended, which may be far above their lowest places. So the molecule may decompose nearly as fast as it crosses that top."]}}, "loss_by_H₂O": {"equation": "C₄H₇O* + H₂O → C₄H₈O + OH*", "doubts": ["Some of these results are doubtful; see the notes after them."], "note": "In r²SCAN+rVV10 its top is crossed far faster than this, and the rate is set by the escape of what leaves.", "reaction_energy_with_the_by_product_adsorbed_eV": {"r²SCAN+rVV10": -1.25, "rev-vdW-DF2": -1.06, "optB88-vdW": -1.11, "spread": "0.19 eV (15%)"}, "reaction_energy_with_the_by_product_in_the_gas_eV": {"r²SCAN+rVV10": 0.81, "rev-vdW-DF2": 0.77, "optB88-vdW": 0.79, "spread": "0.04 eV (5%)"}, "vibrations": "calculated", "log10_rate_per_molecule_per_second": {"r²SCAN+rVV10": [-4.8, -1.0, 0.2], "rev-vdW-DF2": [-2.5, -0.6, 0.5], "optB88-vdW": [-3.0, -0.8, 0.3], "spread": [2.3, 0.4, 0.3]}, "notes_on_the_results": {"doubts": ["The layer is crowded, in that its weakest molecule gains 1.5 eV less than a lone one in r²SCAN+rVV10. Any one molecule's loss can relieve that, so a fast loss may only thin the layer."]}}, "notes_on_the_results": {"doubts": ["A lone molecule's first product reacted further as DFT relaxed it, and the layer is of what it became. In a crowded layer that might not happen."]}}, "HfO₂": {"form": "a layer of C₄H₇O₂ from nPrCOOH, held by O–Hf bonds, in place of some of the face's OH (nPrCOOH + OH* → C₄H₇O₂* + H₂O)", "molecules_in_the_cell": 6, "molecules_per_nm2": 5.0, "height_Å": 4.4, "bonds_to_the_face": {"O–Hf": {"for_each_molecule": 2.2, "mean_Å": 2.21}, "C–Hf": {"for_each_molecule": 0.2, "mean_Å": 2.71}}, "share_of_the_face_hidden_from_above": 0.97, "widest_opening_from_above_Å": 0.7, "widest_opening_with_one_missing_Å": 3.1, "face's_protons_left_in_the_cell": {"O–H": 2}, "energy_of_adding_the_first_eV": {"r²SCAN+rVV10": -0.86, "rev-vdW-DF2": -0.7, "optB88-vdW": -0.86, "HSE06-D3(BJ)": -0.89, "ωB97M-V": -0.9, "spread": "0.20 eV (23%)"}, "loss_by_heat": {"equation": "C₄H₇O₂* + H* → nPrCOOH", "doubts": ["The step C₄H₇O₂* + H* → nPrCOOH uses up a cell's 2 remaining acidic H, so by itself it can take at most 2 of its 6 molecules, and only thins the layer.", "The step C₄H₇O₂* + H* → C₃H₈ + CO₂* uses up a cell's 2 remaining acidic H, so by itself it can take at most 2 of its 6 molecules, and only thins the layer.", "Some of these results are doubtful; see the notes after them."], "note": "In r²SCAN+rVV10 its top is crossed far faster than this, and the rate is set by the escape of what leaves.", "reaction_energy_with_the_by_product_adsorbed_eV": {"r²SCAN+rVV10": 1.4, "rev-vdW-DF2": 1.29, "optB88-vdW": 1.3, "HSE06-D3(BJ)": 1.46, "ωB97M-V": 1.47, "spread": "0.18 eV (13%)"}, "reaction_energy_with_the_by_product_in_the_gas_eV": {"r²SCAN+rVV10": 2.61, "rev-vdW-DF2": 2.27, "optB88-vdW": 2.64, "HSE06-D3(BJ)": 2.59, "ωB97M-V": 2.78, "spread": "0.51 eV (20%)"}, "vibrations": "calculated", "log10_rate_per_molecule_per_second": {"r²SCAN+rVV10": [-11.0, -5.2, -1.3], "rev-vdW-DF2": [-7.0, -2.0, 1.4], "optB88-vdW": [-11.4, -5.6, -1.6], "HSE06-D3(BJ)": [-10.9, -5.1, -1.2], "ωB97M-V": [-13.1, -6.9, -2.7], "spread": [6.1, 4.9, 4.1]}, "notes_on_the_results": {"doubts": ["The layer is crowded, in that its weakest molecule gains 0.7 eV less than a lone one in r²SCAN+rVV10. Any one molecule's loss can relieve that, so a fast loss may only thin the layer."]}}}}, "precursor_on_a_full_layer": {"W(110)": {"cell": "1.48 nm², with 162 atoms in the slab and its layer, 2×2 k-points and a cutoff of 540 eV", "not_searched": ["The products of scission of its Hf–NMe₂ bond didn't keep their bonds as DFT relaxed them."], "whole_molecule": {"held_by": "no bond or hydrogen bond, going by distances", "shortest_distances_Å": {"its Hf to an inhibitor's H": 3.35}, "height_of_its_Hf_above_the_undisturbed_layer's_highest_heavy_atom_Å": 1.4, "bader_charge_of_the_bound_molecule_e": 0.03, "binding_energy_eV": {"r²SCAN+rVV10": -0.98, "rev-vdW-DF2": -0.78, "optB88-vdW": -1.2, "spread": "0.42 eV (43%)"}, "vibrations": "estimated", "desorption": {"log10_prefactor_per_second_at_250_C": 19.1, "log10_rate_constant_per_second": {"r²SCAN+rVV10": [8.8, 10.8, 12.1], "rev-vdW-DF2": [11.1, 12.7, "at once"], "optB88-vdW": [6.2, 8.7, 10.3], "spread": [4.9, 4.0, null]}}}, "fastest_reaction_by_r²SCAN+rVV10_at_250_C": {"equation": "Hf(NMe₂)₄ → C₈H₂₃HfN₄* + H*, by C–H scission", "doubts": ["Some of these results are doubtful; see the notes after them."], "sort": "scission of one of its C–H bonds", "lengths_at_its_top_Å": {"C–H, parting": 1.73}, "reaction_energy_eV": {"r²SCAN+rVV10": -0.27, "rev-vdW-DF2": -0.11, "optB88-vdW": -0.52, "spread": "0.41 eV (152%)"}, "vibrations": "estimated", "log10_prefactor_per_second_at_250_C": 10.9, "notes_on_the_results": {"doubts": ["By r²SCAN+rVV10 at 250 °C its H could return within a second, so its rate holds only if that H is carried off.", "Its saddle wasn't followed down to the reactants and the products.", "Its product has a HfC₈H₂₃N₄ with no bond to the face or the layer. Whether that would stay wasn't calculated."]}}}, "HfO₂": {"cell": "1.19 nm², with 171 atoms in the slab and its layer, 1×1 k-points and a cutoff of 540 eV", "not_searched": ["The clean face's reaction Hf(NMe₂)₄ → Hf(NMe₂)₃* + NMe₂* wasn't searched here."], "whole_molecule": {"held_by": "no bond or hydrogen bond, going by distances", "shortest_distances_Å": {"its H to an inhibitor's H": 2.31}, "height_of_its_Hf_above_the_undisturbed_layer's_highest_heavy_atom_Å": 2.3, "bader_charge_of_the_bound_molecule_e": 0.02, "binding_energy_eV": {"r²SCAN+rVV10": -0.7, "rev-vdW-DF2": -0.63, "optB88-vdW": -0.97, "HSE06-D3(BJ)": -0.72, "ωB97M-V": -0.81, "spread": "0.34 eV (49%)"}, "vibrations": "estimated", "desorption": {"log10_rate_constant_per_second": {"r²SCAN+rVV10": [12.1, "at once", "at once"], "rev-vdW-DF2": ["at once", "at once", "at once"], "optB88-vdW": [8.9, 10.9, 12.2], "HSE06-D3(BJ)": [11.8, "at once", "at once"], "ωB97M-V": [10.8, 12.4, "at once"]}}}, "other_reactions": [{"equation": "Hf(NMe₂)₄ → HfC₈H₂₄N₄(H)*, with what it took from the face in brackets", "doubts": ["Its way in between the inhibitors wasn't followed all the way from the gas, and may have a higher point.", "Some of these results are doubtful; see the notes after them."], "r²SCAN+rVV10": {"reaction_energy_eV": 2.33}, "notes_on_the_results": {"doubts": ["At 250 °C its product mostly falls back.", "Its saddle wasn't followed down to the reactants and the products.", "Its product has a HfC₈H₂₅N₄ with no bond to the face or the layer. Whether that would stay wasn't calculated.", "The search drew one of the face's own O atoms 2.4 Å up, and the energies include that. No barrier to that was calculated.", "Other bonds changed too, or an inhibitor was pushed up, and the energies include that."]}}]}}, "precursor_on_a_layer_with_one_molecule_missing": {"W(110)": {"cell": "1.48 nm², with 149 atoms in the slab and its layer, 2×2 k-points and a cutoff of 540 eV", "not_searched": ["No further reaction was searched, since in the learned potential the precursor reacts freely with the face itself."], "whole_molecule": {"held_by": "no bond or hydrogen bond, going by distances", "shortest_distances_Å": {"its H to the face's W": 2.91}, "height_of_its_Hf_above_the_undisturbed_layer's_highest_heavy_atom_Å": 0.5, "bader_charge_of_the_bound_molecule_e": 0.05, "binding_energy_eV": {"r²SCAN+rVV10": -1.24, "rev-vdW-DF2": -1.09, "optB88-vdW": -1.52, "spread": "0.43 eV (35%)"}, "vibrations": "estimated", "desorption": {"log10_prefactor_per_second_at_250_C": 19.1, "log10_rate_constant_per_second": {"r²SCAN+rVV10": [5.7, 8.2, 10.0], "rev-vdW-DF2": [7.5, 9.7, 11.2], "optB88-vdW": [2.3, 5.5, 7.7], "spread": [5.2, 4.2, 3.5]}}}, "fastest_reaction_by_r²SCAN+rVV10_at_250_C": {"equation": "Hf(NMe₂)₄ → C₈H₂₃HfN₄* + H*, by C–H scission", "doubts": ["Some of these results are doubtful; see the notes after them."], "sort": "scission of one of its C–H bonds", "lengths_at_its_top_Å": {"C–H, parting": 1.69}, "reaction_energy_eV": {"r²SCAN+rVV10": -1.73, "rev-vdW-DF2": -1.19, "optB88-vdW": -1.48, "spread": "0.54 eV (31%)"}, "vibrations": "estimated", "log10_prefactor_per_second_at_250_C": 12.0, "notes_on_the_results": {"doubts": ["By r²SCAN+rVV10 at 250 °C its H could return within a second, so its rate holds only if that H is carried off."]}}}, "HfO₂": {"cell": "1.19 nm², with 160 atoms in the slab and its layer, 1×1 k-points and a cutoff of 540 eV", "not_searched": ["The clean face's reaction Hf(NMe₂)₄ → Hf(NMe₂)₃* + NMe₂* wasn't searched here."], "whole_molecule": {"held_by": "no bond or hydrogen bond, going by distances", "shortest_distances_Å": {"its H to an inhibitor's H": 2.11}, "height_of_its_Hf_above_the_undisturbed_layer's_highest_heavy_atom_Å": 1.0, "bader_charge_of_the_bound_molecule_e": 0.01, "binding_energy_eV": {"r²SCAN+rVV10": -0.86, "rev-vdW-DF2": -0.72, "optB88-vdW": -1.14, "HSE06-D3(BJ)": -0.9, "ωB97M-V": -1.0, "spread": "0.42 eV (49%)"}, "vibrations": "estimated", "desorption": {"log10_prefactor_per_second_at_250_C": 19.1, "log10_rate_constant_per_second": {"r²SCAN+rVV10": [10.2, 11.9, 13.0], "rev-vdW-DF2": [11.9, "at once", "at once"], "optB88-vdW": [6.8, 9.2, 10.8], "HSE06-D3(BJ)": [9.8, 11.6, 12.8], "ωB97M-V": [8.5, 10.6, 11.9], "spread": [5.1, null, null]}}}, "fastest_reaction_by_r²SCAN+rVV10_at_250_C": {"equation": "O–H* + Hf(NMe₂)₄ → O–Hf(NMe₂)₃* + HNMe₂", "doubts": ["Some of these results are doubtful; see the notes after them."], "sort": "exchange of its NMe₂ with the face's O–H", "lengths_at_its_top_Å": {"O–H, parting": 1.14, "H–N, forming": 1.4, "Hf–O, forming": 2.19}, "reaction_energy_with_the_by_product_in_the_gas_eV": {"r²SCAN+rVV10": -0.22, "rev-vdW-DF2": -0.1, "optB88-vdW": -0.49, "HSE06-D3(BJ)": -0.25, "ωB97M-V": -0.36, "spread": "0.39 eV (177%)"}, "desorption_barrier_of_the_by_product_eV": {"r²SCAN+rVV10": 0.54, "rev-vdW-DF2": 0.29, "optB88-vdW": 0.48, "HSE06-D3(BJ)": 0.32, "ωB97M-V": 0.68, "spread": "0.39 eV (72%)"}, "vibrations": "calculated and estimated", "log10_prefactor_per_second_at_250_C": 9.2, "notes_on_the_results": {"doubts": ["Its saddle wasn't followed down to the reactants and the products.", "The search drew one of the face's own O atoms 2.5 Å up, and the energies include that. No barrier to that was calculated.", "The search drew one of the face's own O atoms 2.4 Å up in the products, and the energies include that. No barrier to that was calculated.", "Other bonds changed too, or an inhibitor was pushed up, and the energies include that."]}}, "other_reactions": [{"equation": "Hf(NMe₂)₄ → HfC₈H₂₄N₄(H)*, with what it took from the face in brackets", "doubts": ["Some of these results are doubtful; see the notes after them."], "r²SCAN+rVV10": {"reaction_energy_eV": -0.06}, "notes_on_the_results": {"doubts": ["At 250 °C its product mostly falls back.", "Its product has a HfC₈H₂₅N₄ with no bond to the face or the layer. Whether that would stay wasn't calculated.", "Other bonds changed too, or an inhibitor was pushed up, and the energies include that."]}}]}}, "comparison": {"about": "These are calculated steps on ideal slabs, and no forecast of whether or where a film grows, even where the methods agree. A rule that we built on such steps called 22 of 50 published cases of selective deposition rightly (44%), where always saying “no selectivity” gets 25. What follows comes from the same states as the rates above. The precursor's uptake is how often an empty site gains it for at least a second. Where the bound molecule stays that long, every collision is assumed to count, less any that a calculated saddle before that state turns back. Otherwise it's the collisions times the chance of its likeliest reaction that leaves its central atom there. It has a range where a product can fall back or carry that atom off, or where the whole molecule, if it ignored its neighbours, would fill most sites but leaves within a second, as the further step that uses that state up takes a second or no time. Where r²SCAN+rVV10 has a by-product leave within that second, its calculated exit is the further step, and gives no range. By our own criterion the inhibitor stays where a lone molecule takes the layer's form within 100 s at 100 Pa, and then can't return to the gas within a second. A form that loses an H to a metal, or an acidic one to a bare metallic nitride's N or a metal's adsorbed O (whose hop to the metal is assumed), stays instead unless it's over 0.2 eV uphill in free energy, with that H adsorbed or gone as H₂ at 0.1 Pa, and always where we lack the H's energy. The layer is then taken to be complete, unless heat removes one of its molecules, or takes one over the top of a scission on a metal (other than a β hydrogen's), within a second, which may only thin it, and the precursor then has no rate. Nor has it where a form that wouldn't last crosses such a top, or loses one of two fragments other than H, sooner than it returns to the gas. Otherwise, where no form stays the surface is taken to be clean, though a few molecules may still break there, and where only another form does, whose layer wasn't calculated, the precursor has no rate. A layer is full by our own cut-off on what a further molecule gains, and a missing molecule's site is as it was before the inhibitor came. Further bonds, cross-links and reactions of a molecule's leftover ligands are left out, and only a few sorts of loss were searched. A form that has given off a by-product is assumed not to return, though on a hydroxylated oxide it might, by taking a neighbouring OH's proton.", "the_inhibitor's_fate": {"W(110)": {"note": "These leave out a possible way of decomposing, which wasn't searched.", "r²SCAN+rVV10": ["stays as fragments", "stays as fragments", "stays as fragments"], "rev-vdW-DF2": ["stays as fragments", "stays as fragments", "stays as fragments"], "optB88-vdW": ["stays as fragments", "stays as fragments", "stays as fragments"]}, "HfO₂": {"r²SCAN+rVV10": ["stays", "stays", "stays"], "rev-vdW-DF2": ["stays", "stays", "is thinned by heat"], "optB88-vdW": ["stays", "stays", "stays"], "HSE06-D3(BJ)": ["stays", "stays", "stays"], "ωB97M-V": ["stays", "stays", "stays"]}}, "log10_of_the_precursor's_uptake_on_W(110)_over_that_on_HfO₂": {"without the inhibitor": {"r²SCAN+rVV10": [0.0, 0.0, 0.0], "rev-vdW-DF2": [0.0, 0.0, 0.2], "optB88-vdW": [0.0, 0.0, 0.0], "spread": [0.0, 0.0, 0.2]}}, "at_250_C": {"the inhibitor": "By r²SCAN+rVV10, on W(110) the inhibitor stays as fragments, and on HfO₂ it stays. On W(110) H₂O removes a better-held molecule of the layer in about 10^1 s (C₄H₇O* + H₂O → C₄H₈O + OH*, +0.8 eV), which may only thin it, as it's crowded. What that leaves can differ from the calculated gap. On W(110) the layer is of what a lone molecule went on to become (nPrCOOH → C₄H₇O* + O* + ½ H₂) after scission of its O–H bond, which might not happen in a crowd. On W(110) one more molecule would still lower the free energy, by about 1.3 eV, so a real layer is probably denser, and may block better. On W(110) the layer may decompose far sooner than calculated, by a scission that wasn't searched. On HfO₂ no rate is given for the layer's loss by H₂O. The film's own surface is like HfO₂, so in this model further doses of the inhibitor would fare on the film as they do there.", "without the inhibitor": "By r²SCAN+rVV10, on W(110) the precursor binds by 4.0 eV and stays, and is assumed to be taken up at every collision, which is an upper limit, as any barrier on its way in is left out. On HfO₂ the precursor is taken up by reacting (O–H* + Hf(NMe₂)₄ → O–Hf(NMe₂)₃* + HNMe₂), at about 10^4 s⁻¹. Its calculated uptake is within tenfold on the two by all 3 methods. It's over 1 s⁻¹ on both by all 3 methods."}}, "run_times": {"about": "Measured hours of all the calculations that this pair draws on, most of which other records share. A card is a GPU.", "programs": ["dft", "dft", "PET-MAD-S 1.6.0", "simple-dftd3 1.7"], "r²SCAN+rVV10": {"core_hours": 1796.82}, "rev-vdW-DF2": {"core_hours": 179.2}, "optB88-vdW": {"core_hours": 189.53}, "HSE06-D3(BJ)": {"core_hours": 224.66, "card_hours": 0.09}, "ωB97M-V": {"core_hours": 660.13, "card_hours": 0.21}, "searches, and other runs": {"core_hours": 820.78, "card_hours": 0.34}}}